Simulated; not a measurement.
{"material": "amorphous Si₈₂Na₁₀Zr₈ oxide", "family": "silicate glasses and oxynitrides", "design": {"base": "Si", "second": "Zr", "second_percent": 8, "third": "Na", "third_percent": 10, "fourth": null, "fourth_percent": 0, "nitrogen": 0}, "nominal_atomic_percent": {"Na": 3.51, "O": 64.91, "Si": 28.77, "Zr": 2.81}, "method": "One cell of this glass, which learned potentials quenched from the melt and DFT then relaxed. One cell's values scatter about the glass's. Springs kept the hot anions from pairing. So fast a quench leaves more disorder than a real glass has, and the composition may really crystallise or unmix. VASP then calculated the cells in r²SCAN+rVV10 at one k-point, without spin. A cell counts as relaxed if no force is over 0.15 eV/Å. A learned potential proposes how the ions follow a strain or a field, and directions in which it slides are pinned. That can leave one cell's modulus a fifth too high. The moduli are Voigt's averages, an upper bound. Neighbours are counted within 1.32 times the cation's usual distance to its three nearest anions, and their means are over the cations. The mean bond length averages each kind of bond's median. The formation energy is from the elements' crystals and molecules, whose runs had their own cutoff and k-meshes, with no correction. The electrons' responses are plain r²SCAN's. The spectrum is of independent electrons on a finer mesh, with the empty bands raised by HSE06's shift. Tauc's line is fitted where α is 30,000 to 200,000 per cm, and no gap is given where it ends well below the cells' lowest transitions. The index is at 633 nm, from ε∞ in a finite field, with that spectrum's dispersion.", "check_against_measurements": {"summary": "Against measurements on dense films and bulk glasses of oxides and oxynitrides, this method's mean error, and its root-mean-square error in a change, were: density 1% low and 5% (45 cases); Young's modulus 18% low and 21% (29 cases); index 1% high and 3% (34 cases); dielectric constant κ 3% low and 37% (76 cases); Tauc gap 13% low and 23% (31 cases, and 1 with no value). Over amorphous materials of all sorts, they were 1% high and 2% for 50 bond lengths, and 1% high and 13% for 53 coordination numbers. No formation energy or thermal conductivity was compared.", "properties": {"density": {"bar": "met", "least_change_taken_as_resolved": "12%"}, "Young's modulus": {"bar": "missed, with an error in a change of 21% (23% among films), against a bar of 11% and 64% for predicting no change", "least_change_taken_as_resolved": "26%"}, "refractive index": {"bar": "missed, with an error in a change of 4.1% among films, against a bar of 3.5% and 19% for predicting no change", "least_change_taken_as_resolved": "7%"}, "dielectric constant κ": {"bar": "missed, with an error in a change of 37% (45% among films), against a bar of 15% and 90% for predicting no change", "least_change_taken_as_resolved": "45%"}, "Tauc gap": {"bar": "missed, with an error in a change of 23%, against a bar of 9% and 39% for predicting no change", "least_change_taken_as_resolved": "26%"}, "mean bond length": {"bar": "missed, with an error in a change of 2.7% among films, against a bar of 2% and 22% for predicting no change", "least_change_taken_as_resolved": "4%"}, "mean coordination number": {"bar": "missed, with an error in a change of 13% (15% among films), against a bar of 10% and 69% for predicting no change", "least_change_taken_as_resolved": "17%"}}}, "atoms_in_the_cell": {"Na": 4, "O": 66, "Si": 29, "Zr": 3}, "density_g_per_cm3": 2.482, "youngs_modulus_gpa": 72.06, "mean_coordination": 4.222, "mean_bond_length_angstrom": 1.78, "formation_energy_ev_per_atom": -2.973, "bulk_modulus_gpa": 41.586, "shear_modulus_gpa": 29.747, "failures": [], "structure_from_the_learned_potential": {"cubic_cell_side_angstrom": 11.44, "positions_angstrom": {"Na": [[11.006, 11.228, 4.255], [2.698, 9.47, 0.319], [9.189, 9.458, 6.999], [4.176, 6.752, 6.683]], "O": [[7.731, 4.708, 5.262], [5.915, 6.221, 2.646], [10.835, 7.455, 10.869], [4.314, 5.22, 9.788], [3.079, 0.948, 3.494], [11.21, 8.602, 8.533], [11.355, 5.989, 5.187], [10.149, 7.222, 3.229], [5.264, 3.076, 8.931], [7.115, 2.772, 7.042], [7.733, 3.033, 9.632], [2.747, 7.333, 10.412], [2.848, 8.05, 4.685], [3.683, 2.181, 0.389], [6.642, 0.126, 6.026], [8.588, 6.723, 1.091], [0.273, 5.303, 9.437], [7.259, 11.271, 3.511], [5.288, 8.591, 3.395], [10.464, 3.552, 5.099], [2.876, 3.116, 5.165], [6.178, 9.665, 9.571], [2.109, 6.459, 7.97], [2.743, 3.269, 2.642], [4.207, 4.331, 7.031], [9.739, 0.267, 0.922], [5.1, 0.095, 1.311], [2.437, 3.851, 8.814], [6.404, 7.03, 5.229], [7.45, 7.944, 7.848], [9.175, 11.155, 5.385], [9.144, 5.658, 10.114], [4.884, 0.436, 10.172], [3.246, 9.826, 2.812], [7.86, 2.041, 4.698], [6.878, 5.133, 8.088], [7.661, 8.207, 2.993], [0.936, 9.501, 10.51], [0.103, 4.083, 2.676], [5.549, 3.325, 4.97], [9.943, 1.994, 2.895], [2.153, 9.037, 6.964], [4.974, 6.975, 0.213], [0.678, 4.329, 7.031], [0.186, 8.552, 5.029], [0.797, 1.964, 4.029], [7.554, 10.225, 0.718], [7.235, 7.39, 10.437], [10.887, 5.108, 0.458], [4.288, 4.686, 1.239], [3.429, 9.754, 9.573], [9.707, 9.165, 1.623], [11.254, 2.436, 0.678], [4.804, 10.794, 7.684], [7.12, 4.805, 0.05], [9.635, 5.237, 7.065], [4.387, 1.595, 6.529], [5.044, 7.473, 8.977], [8.681, 2.729, 0.664], [3.466, 7.086, 2.3], [9.651, 9.812, 10.498], [4.382, 10.79, 5.062], [9.231, 7.579, 5.671], [6.229, 2.249, 0.236], [1.75, 10.485, 4.809], [1.823, 4.098, 0.47]], "Si": [[4.215, 6.763, 10.202], [2.36, 2.347, 3.864], [4.03, 4.093, 8.678], [7.98, 6.148, 11.127], [4.291, 3.104, 5.94], [10.695, 5.893, 10.505], [9.159, 10.251, 0.536], [5.082, 0.145, 6.341], [4.803, 10.512, 9.272], [9.862, 1.833, 1.262], [6.558, 8.127, 9.154], [3.122, 10.923, 4.075], [7.43, 3.218, 11.21], [10.844, 4.767, 6.143], [10.946, 8.893, 10.1], [10.972, 2.968, 3.708], [10.543, 7.324, 4.812], [7.852, 0.43, 4.962], [9.073, 7.783, 2.192], [3.651, 8.313, 3.316], [7.134, 3.258, 5.468], [6.785, 3.558, 8.414], [6.428, 7.356, 3.698], [1.396, 5.042, 8.3], [4.989, 1.231, 0.131], [0.326, 3.938, 1.062], [4.684, 6.187, 1.588], [3.179, 3.523, 1.125], [1.679, 8.963, 5.47]], "Zr": [[7.923, 6.223, 6.641], [6.33, 10.288, 2.224], [1.902, 8.459, 8.888]]}}, "structure_relaxed_by_dft": {"cubic_cell_side_angstrom": 11.437, "positions_angstrom": {"Na": [[11.039, 11.269, 4.281], [2.701, 9.481, 0.316], [9.192, 9.466, 6.993], [4.2, 6.767, 6.701]], "O": [[7.735, 4.725, 5.246], [5.921, 6.21, 2.656], [10.822, 7.456, 10.848], [4.31, 5.211, 9.796], [3.092, 0.943, 3.508], [11.204, 8.598, 8.515], [11.34, 5.979, 5.192], [10.155, 7.222, 3.229], [5.267, 3.071, 8.929], [7.114, 2.787, 7.029], [7.734, 3.04, 9.628], [2.745, 7.334, 10.43], [2.842, 8.041, 4.685], [3.681, 2.189, 0.364], [6.65, 0.137, 6.013], [8.586, 6.722, 1.096], [0.269, 5.298, 9.431], [7.247, 11.269, 3.498], [5.281, 8.575, 3.399], [10.456, 3.542, 5.104], [2.877, 3.129, 5.154], [6.171, 9.661, 9.576], [2.127, 6.446, 7.979], [2.746, 3.254, 2.627], [4.208, 4.328, 7.031], [9.729, 0.272, 0.913], [5.077, 0.089, 1.308], [2.438, 3.841, 8.818], [6.381, 7.034, 5.25], [7.452, 7.951, 7.851], [9.183, 11.159, 5.365], [9.135, 5.654, 10.109], [4.882, 0.44, 10.162], [3.247, 9.812, 2.804], [7.855, 2.05, 4.682], [6.86, 5.141, 8.092], [7.66, 8.198, 3.007], [0.928, 9.502, 10.504], [0.104, 4.087, 2.68], [5.548, 3.336, 4.959], [9.944, 1.99, 2.894], [2.168, 9.032, 6.971], [4.983, 6.973, 0.221], [0.677, 4.325, 7.032], [0.183, 8.544, 5.049], [0.801, 1.963, 4.027], [7.535, 10.22, 0.715], [7.237, 7.401, 10.445], [10.88, 5.116, 0.459], [4.301, 4.673, 1.232], [3.429, 9.746, 9.568], [9.695, 9.168, 1.624], [11.254, 2.44, 0.678], [4.816, 10.79, 7.679], [7.105, 4.807, 0.051], [9.621, 5.226, 7.075], [4.39, 1.591, 6.508], [5.044, 7.462, 8.982], [8.682, 2.744, 0.668], [3.468, 7.062, 2.303], [9.637, 9.809, 10.492], [4.39, 10.759, 5.063], [9.218, 7.574, 5.668], [6.235, 2.238, 0.234], [1.756, 10.473, 4.802], [1.824, 4.111, 0.468]], "Si": [[4.213, 6.755, 10.211], [2.367, 2.345, 3.859], [4.031, 4.088, 8.679], [7.974, 6.148, 11.129], [4.29, 3.106, 5.933], [10.687, 5.891, 10.497], [9.141, 10.251, 0.533], [5.09, 0.14, 6.332], [4.8, 10.513, 9.268], [9.858, 1.837, 1.261], [6.555, 8.127, 9.159], [3.134, 10.908, 4.071], [7.427, 3.22, 11.209], [10.833, 4.756, 6.15], [10.935, 8.895, 10.085], [10.97, 2.969, 3.708], [10.539, 7.32, 4.814], [7.854, 0.436, 4.941], [9.069, 7.783, 2.197], [3.644, 8.295, 3.312], [7.134, 3.271, 5.453], [6.784, 3.56, 8.41], [6.426, 7.349, 3.712], [1.398, 5.032, 8.304], [4.985, 1.23, 0.127], [0.327, 3.947, 1.061], [4.695, 6.172, 1.592], [3.18, 3.524, 1.113], [1.68, 8.956, 5.48]], "Zr": [[7.915, 6.229, 6.649], [6.308, 10.279, 2.219], [1.902, 8.452, 8.894]]}}, "run_times": ["melt and quench on the learned potential PET-MAD-S 1.6 (with VASP's single points, to correct its pressure), 6 runs (99 to 102 atoms): 5,955 to 6,987 s each on 4 vCPUs (AMD EPYC).", "r²SCAN+rVV10 relaxation in VASP, 6 runs (99 to 102 atoms): 425 to 2,200 s each on 16 vCPUs (AMD EPYC, Intel Xeon).", "r²SCAN response to a field in VASP, 4 runs (99 to 102 atoms): 851 to 2,695 s each on 16 vCPUs (AMD EPYC, Intel Xeon).", "r²SCAN response to a field in VASP (again, by damped steps, as the Born charges had missed their sum rule), 3 runs (99 to 102 atoms): 1,030 to 2,460 s each on 16 vCPUs (AMD EPYC, Intel Xeon).", "r²SCAN+rVV10 force constants in VASP, 4 runs (99 to 102 atoms): 1,300 to 1,603 s each on 16 vCPUs (AMD EPYC, Intel Xeon).", "r²SCAN+rVV10 elastic constants in VASP, 6 runs (99 to 102 atoms): 1,338 to 2,558 s each on 16 vCPUs (AMD EPYC, Intel Xeon).", "HSE06 levels in VASP, 4 runs (99 to 102 atoms): 145 to 246 s each on 16 vCPUs (AMD EPYC, Intel Xeon).", "r²SCAN optical spectrum in VASP, 4 runs (99 to 102 atoms): 487 to 911 s each on 16 vCPUs (AMD EPYC, Intel Xeon)."]}